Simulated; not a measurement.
{"formula": "InP", "space_group": "F-43m", "property": "sound speeds, the Debye temperature, and rough estimates of the thermal conductivity", "method": {"name": "Christoffel's equation for sound, starting from the crystal as relaxed in vdW-DF-cx", "program": "VASP 6.6.1", "run_in": "vdW-DF-cx", "by_quantity": ["Debye temperature, longitudinal speed of sound, transverse speed of sound: vdW-DF-cx, from the elastic constants"], "in_general": "The elastic constants, from strained cells in the ground state's own method, give the speeds and the Debye temperature. Cahill's model gives the conductivity of a glass, and Slack's formula a rough one for the crystal, with no scattering calculated and the anharmonicity guessed from Poisson's ratio. In our test on 51 measured crystals, with r²SCAN's elastic constants, Slack's was typically off by a factor of 2.6, either way. The ground state's own program gives the stresses. Our own scripts fit the elastic constants to them, and apply the published formulas."}, "structure": {"cell": {"a": 5.894}, "sites": [["In", "4a", 0, 0, 0], ["P", "4c", 0.25, 0.25, 0.25]], "relaxed_in": "vdW-DF-cx", "starting_structure": "a measured one from the Crystallography Open Database"}, "values": {"longitudinal_sound_speed_of_a_polycrystal_in_km/s": 4.74, "shear_sound_speed_of_a_polycrystal_in_km/s": 2.55, "Debye_mean_of_the_sound_speeds_in_km/s": 2.82, "highest_sound_speed_in_any_direction_in_km/s": 5.05, "lowest_sound_speed_in_any_direction_in_km/s": 2.04, "acoustic_impedance_of_a_polycrystal_in_MRayl": 22.4, "Debye_temperature_from_the_elastic_constants_in_K": 285, "least_lattice_thermal_conductivity_at_300_K_by_Cahill's_model_in_W/(m_K)": 0.59, "lattice_thermal_conductivity_at_300_K_by_Slack's_formula_in_W/(m_K)": 10.6}, "notes_on_the_results": {"notes": ["Sound, from the elastic constants by VASP's vdW-DF-cx: in a polycrystal 4.74 km/s lengthwise and 2.55 in shear, from a bulk modulus of 65.3 GPa, a shear modulus of 30.8 GPa and a density of 4.73 g/cm³. Its acoustic impedance is 22.4 MRayl.", "The three waves' speeds in km/s are 4.40, 2.96 and 2.96 along a. Over all directions they range from 2.04 to 5.05.", "Debye temperature: 285 K, from a mean speed of 2.82 km/s, which is over the single crystal's directions and weights the slowest waves most.", "Cahill's model gives 0.59 W/(m K) at 300 K for the conductivity that its lattice would have as a glass, which is roughly the least that it could have.", "Slack's formula gives 11 W/(m K) at 300 K, for 2 atoms in the primitive cell and a Grüneisen parameter of 1.75, which is only guessed from Poisson's ratio, 0.30. No scattering of phonons was calculated."]}, "run_times": {"this_calculation": ["The learned potential PET-OMat, finite-difference Hessian to precondition DFT's relaxation, 2 runs (2 atoms): 9 s each on 4 vCPUs (AMD EPYC).", "VASP, vdW-DF-cx relaxation in a fixed cell for the elastic constants, 2 runs (2 atoms, 1,024 k-points, 2 steps): 46 to 60 s each on 16 vCPUs (AMD EPYC).", "Together these used 29 vCPU-minutes."]}}